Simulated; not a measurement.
{"formula": "TiNI", "space_group": "Pmmn", "property": "point defect", "of": {"defect": "interstitial I"}, "method": {"name": "HSE06 supercell at one k-point, with the atoms held where r²SCAN+rVV10 left them after a search in PBEsol, and corrected for its size", "program": "VASP 6.6.1, with our DFT code for the band gap and the permittivities, and pydefect 0.10.1 for the correction", "known_error": "This sort of defect wasn't checked systematically, but donors' levels deeper than 0.1 eV were 0.3 eV from measured ones on average, and anion vacancies' 0.5 eV; those tests had no host whose gap r²SCAN closes."}, "notes": ["Charges from +1 to −1 were calculated, in a supercell of 48 atoms whose images lie 10.6 Å apart. There, at one mean-value k-point, away from Γ, VASP relaxed eleven defect structures with PBEsol, and then, with r²SCAN+rVV10, the best at each charge that the defect held. A relaxation stops, often at its first step in the second functional, once it is predicted to gain under 4 meV more in the first or 8 meV in the second, and that gain is counted. One that runs out of steps may have up to 50 meV left. The size correction (after Kumagai and Oba) uses a static permittivity of 7 to 73 by axis, from our DFT code's perturbation theory with r²SCAN. That functional gives this crystal a direct gap of only 0.07 eV, so the permittivity is a rough one, from a coarse k-mesh that avoids the points of high symmetry.", "A shallow level's depth isn't the hybrid's own, since the model takes its mass and permittivity from the study in r²SCAN."], "caution": "Some of these results are doubtful; see the notes after them.", "values": {"host_band_gap_eV": 0.55, "stable_charges": [1, 0], "transition_levels": [{"charges": "+1/0", "above_valence_band_eV": 0.55, "below_conduction_band_eV": 0.0, "kind": "shallow donor"}]}, "structure": {"origin_choice": 2, "cell": {"a": 3.521, "b": 3.928, "c": 9.026}, "sites": [["Ti", "2a", 0.25, 0.25, 0.0777], ["N", "2b", 0.25, 0.75, 0.0342], ["I", "2b", 0.25, 0.75, 0.6796]], "relaxed_in": "r²SCAN+rVV10", "starting_structure": "a measured one from the Crystallography Open Database"}, "ground_state": {"method": "r²SCAN+rVV10", "program": "our DFT code", "energy_above_hull_meV_per_atom": 0, "magnetic_order": "none"}, "notes_on_the_results": {"notes": ["VASP then ran HSE06 on two of the defect's structures and on the perfect cell, with the atoms held. Those are the states that were stable in r²SCAN or might become so, and the hybrid hasn't tested any other charge. The valence-band top is the perfect cell's highest level, moved by r²SCAN's step from its k-point to the true top, and the gap of 0.5 eV is HSE06's by our DFT code. Spin–orbit coupling is left out, and may narrow that gap by up to a few tenths of an eV.", "As the Fermi level rises through the gap, the defect's charge goes from +1 to 0. (+1/0) is shallow: no deeper state of its electron was found, and a hydrogen-like model with a calculated band mass of 0.31 free-electron masses binds it by under 0.01 eV. No negative state was found to be stable in the gap.", "Counting from the valence-band top, the study from r²SCAN+rVV10's energies, in the same gap, has (+1/0) shallow, under 0.01 eV from the conduction-band bottom by a hydrogen-like model.", "At a charge of +1, it has 2 I at 2.73 to 3.02 Å and 2 Ti at 3.24 to 3.29 Å, and one I atom has moved 1.4 Å away from it.", "In HSE06 some of the charge is in a band at a charge of 0, so that state is left out.", "These further numbers aren't settled. A state at a charge of 0 isn't counted, since some of the charge is in a band. If it is counted, then by HSE06's own states, at +1 and 0, (+1/0) lies 0.24 eV inside the conduction band. The energy of so spread an electron depends on the cell. At its one k-point, the perfect crystal's lowest empty level lies 0.50 eV above the conduction-band bottom, and the electron gains up to 0.13 eV by exchange with itself.", "Only its likeliest places were calculated, so a lower one may have been missed. With so narrow a gap in r²SCAN the bands are far from parabolic, so the band mass is rough, and so is a shallow level's depth. Only the nearest neighbours are listed, so longer bonds may be left out.", "The remaining notes are on the crystal's structure and ground state.", "In r²SCAN+rVV10, a gap as narrow as this crystal's is often half the real one, or less."]}, "run_times": {"this_property": ["Our DFT code, r²SCAN single point, 2 runs (6 atoms): 8 s (80 k-points) and 13 s (720 k-points) on 4 vCPUs (AMD EPYC).", "Our DFT code, r²SCAN single point with band energies (6 atoms, 336 k-points, bands at 303 k-points): 7 s on 16 vCPUs (AMD EPYC).", "Our DFT code, r²SCAN single point with band energies, 2 runs (6 atoms, 336 k-points): 9 s (bands at 4 k-points) and 14 s (bands at 15 k-points) on 4 vCPUs (AMD EPYC).", "Our DFT code, HSE06 single point with band energies, 2 runs (6 atoms, 120 k-points): 52 s (bands at 2 k-points) and 69 s (bands at 4 k-points) on 16 vCPUs (AMD EPYC).", "Our DFT code, HSE06 single point (6 atoms, 120 k-points): 35 s on 16 vCPUs (AMD EPYC).", "Our DFT code, r²SCAN single point with band energies (6 atoms, 160 k-points, bands at 4 k-points): 9 s on 4 vCPUs (AMD EPYC).", "Our DFT code, r²SCAN DFPT permittivity and Born charges with their ground state (6 atoms, 64 k-points): 3.2 min on 4 vCPUs (AMD EPYC).", "Our DFT code, r²SCAN DFPT Γ-point phonons with their ground state (6 atoms, 64 k-points): 6.9 min on 4 vCPUs (AMD EPYC).", "pydefect, finite-size charge corrections, 12 runs: 2 to 3 s each on 4 vCPUs, summing to 30 s.", "Its runs, timed or not, include those on the perfect crystal, and the semilocal search for the defect's structures."]}}